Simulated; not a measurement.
{"material": "amorphous SiO₂/largely crystalline HfO₂ with an oxide layer of 75% P and 25% Sr", "family": "dipole layers between amorphous silica and largely crystalline hafnia", "design": {"dopant": "Sr", "codopant": "P", "share": 75}, "added_cations_1e14_per_cm2": {"P": 5.44, "Sr": 1.81}, "method": "Learned potentials made this structure. NEP89 quenched the two films, and PET-MAD relaxed them, and then, with every mass set to 25 u, melted the middle of the stack at 5000 K, held it at 3200 K for 4.5 ps, cooled it to 1400 K in 9 ps and then to 100 K, and relaxed it. r²SCAN at 500 eV (PAW, Γ point, dipole correction) then relaxed it for up to 12 steps, towards 0.12 eV/Å. Atoms tagged 0 stayed where the potentials put them, and those tagged 2 moved as one body. The undoped stacks' and crystalline oxides' values were calculated beforehand in the DFT code, with the same PAW files. A threshold shift is the vacuum step of a blank, which is the same stack with a layer of HfO₂, less this stack's. In trials with P alone, no chain of bonds joined the silica to the hafnia in 3 of 16 cells. The shift of such a cell is that of two separate faces with the oxide between them, and not of a bonded gate stack.", "check_against_measurements": "This method missed its check: for six elements, differences between mean shifts were 0.32 V off, where 0.25 was allowed and predicting no change gives 0.44. That supports a large change's direction, and not its size. The other quantities are unchecked. No measured shift was compared for P. Measured with Sr alone, in other stacks: the most negative of five caps of unknown dose (Kirsch et al., Applied Physics Letters, 2008), whose shifts were 0.25 to 0.6 V in size (Sivasubramani et al., VLSI Symposium 2007).", "limits": "There is no silicon channel, gate metal or fixed charge, and the layer was put at the interface by hand. The potentials have no explicit long-range electrostatics. PET-MAD's energies favour large dipoles more than r²SCAN's do, so it probably exaggerates differences between layers. The slab's free faces can set its gap. The melt's height is fixed by an assumed volume for each oxide, which the added thickness mostly repeats.", "note": "This is one small glass. Its step scatters from glass to glass by 0.6 to 1.2 V, depending on the layer, so only the mean of many is a prediction. A state's shares are as the DFT code divides it among the atoms, and another division would give other shares.", "zero_of_the_shifts": "The blank only adds HfO₂ to HfO₂, which should shift nothing, yet its vacuum step lies 0.26 ± 0.05 V from that of the stack with no layer, for an unknown cause. So the zero of these shifts is unsure by about that much, and those from the blank were mostly more negative than the measured ones.", "threshold_shift_of_all_cells_V": {"mean": -0.526, "standard_error": 0.096, "cells": 126, "mean_from_the_stack_with_no_layer": -0.262}, "r2SCAN": {"vacuum_step_hafnia_less_silica_eV": 1.78, "slab_gap_eV": 1.421, "highest_filled_state_shares": {"O": 0.94, "Si": 0.0, "Hf": 0.06, "P": 0.0, "Sr": 0.0}, "lowest_empty_state_shares": {"O": 0.62, "Si": 0.38, "Hf": 0.0, "P": 0.0, "Sr": 0.0}, "threshold_shift_V": -3.07, "largest_force_left_eV_per_angstrom": 0.703, "dopants": {"P": {"effective_coordination_number": 3.84, "oxygen_bond_angstrom": 1.541, "share_of_its_oxygens_on_Si": 0.25, "share_of_its_oxygens_on_Hf": 0.5}, "Sr": {"effective_coordination_number": 6.22, "oxygen_bond_angstrom": 2.594, "share_of_its_oxygens_on_Si": 0.25, "share_of_its_oxygens_on_Hf": 0.58}}, "Si_O_Si_bridges": 43, "oxygens_on_one_Si": 9, "O_O_bonds": 0}, "structure_from_the_learned_potentials": {"cell_angstrom": [10.5, 10.5, 30.0], "elements": "O Si O Si O O O Si Si Si Si O O O O O O O Si O O O O O O O O Si Si O O O Si Si Si Si O O O O O Si O Si Si O O Si O O O Si Si Si O O Si O O O O O O O O O O Si Si O O Si O O O Hf Hf O O O O Hf Hf O O Hf O O O Hf Hf O Hf O O O O O O Hf Hf Hf O Hf Hf O O O O O O O O O Hf Hf Hf O O O O Hf Hf O O O Hf O O Hf O Hf Hf O Hf O O O O Hf O O O O P O O O O P P O O O O O O O O P P O Sr O O O O P Sr", "tags": "0001110010001000011100110010001011000011000011100001111111001111101111101221112211222212211111211122221112111111111222212222221111212121221222221111111111111111111111111", "positions_angstrom": [[5.39, 8.342, 5.851], [2.246, 3.444, 5.934], [2.34, 6.485, 7.919], [0.88, 8.913, 11.334], [9.064, 4.84, 10.631], [7.806, 8.344, 12.26], [1.194, 2.421, 5.217], [0.856, 8.887, 6.433], [8.03, 3.772, 9.884], [4.861, 2.137, 6.549], [2.404, 6.354, 6.29], [0.125, 1.775, 7.542], [9.957, 1.027, 10.184], [1.341, 10.381, 5.996], [5.27, 7.155, 8.166], [6.27, 3.005, 6.561], [5.158, 4.375, 8.409], [3.269, 3.818, 10.08], [0.77, 1.364, 11.02], [5.704, 6.962, 12.585], [3.773, 2.955, 5.642], [7.704, 4.504, 8.445], [7.631, 2.525, 15.644], [4.49, 2.26, 14.222], [3.962, 6.274, 5.921], [1.108, 8.76, 8.03], [1.978, 8.222, 10.298], [6.443, 4.4, 7.414], [5.823, 9.786, 6.464], [7.312, 9.922, 5.875], [7.733, 10.342, 10.467], [1.628, 7.661, 5.695], [7.032, 7.463, 13.448], [7.284, 3.383, 12.759], [0.986, 2.712, 8.522], [5.941, 8.342, 9.022], [6.418, 5.698, 6.422], [5.719, 9.681, 8.093], [1.333, 10.464, 11.558], [9.87, 8.764, 10.732], [4.353, 1.982, 8.1], [0.433, 1.247, 6.039], [5.031, 0.62, 5.991], [8.786, 10.09, 6.428], [8.222, 8.806, 10.811], [5.024, 8.394, 10.389], [3.479, 8.337, 12.618], [1.553, 7.498, 8.932], [9.752, 8.802, 6.165], [9.444, 0.815, 5.576], [1.853, 4.984, 5.599], [2.936, 4.842, 11.35], [0.09, 5.16, 10.186], [4.517, 7.514, 11.676], [0.518, 2.473, 12.199], [5.951, 4.119, 13.425], [10.242, 3.112, 13.524], [7.011, 3.544, 11.152], [0.121, 3.906, 9.169], [8.699, 10.322, 8.044], [7.464, 8.018, 9.542], [3.87, 4.591, 14.901], [7.901, 6.282, 14.023], [0.294, 6.529, 9.376], [1.7, 1.917, 9.748], [2.088, 3.343, 7.533], [1.316, 5.026, 11.274], [8.58, 0.73, 9.422], [3.992, 3.384, 8.791], [8.049, 2.248, 9.248], [8.817, 3.878, 13.144], [5.295, 6.881, 6.564], [0.89, 6.776, 16.659], [7.78, 0.468, 24.779], [7.452, 9.218, 22.966], [4.173, 5.837, 20.669], [7.396, 0.826, 19.263], [8.986, 7.124, 20.882], [10.22, 0.473, 24.728], [4.923, 9.224, 22.769], [3.395, 1.709, 18.886], [2.218, 3.676, 19.15], [1.089, 3.968, 23.254], [2.529, 3.967, 24.781], [4.97, 7.473, 24.728], [8.925, 5.718, 24.354], [8.542, 2.396, 19.0], [7.78, 3.968, 24.783], [2.202, 2.218, 22.966], [9.867, 2.453, 20.441], [7.497, 8.901, 16.352], [3.726, 3.751, 20.541], [7.556, 5.656, 20.602], [6.207, 0.56, 21.162], [2.53, 0.467, 24.78], [2.295, 9.124, 14.739], [2.523, 9.87, 18.514], [0.859, 0.078, 21.081], [7.452, 2.219, 22.967], [3.674, 5.717, 24.355], [3.675, 9.216, 24.354], [6.339, 3.97, 23.256], [2.427, 4.279, 17.235], [0.226, 5.824, 20.594], [9.486, 9.106, 20.655], [2.202, 9.218, 22.966], [2.237, 5.679, 19.833], [7.391, 10.449, 17.485], [9.093, 4.423, 20.672], [0.97, 3.942, 21.132], [0.718, 2.487, 19.036], [5.903, 2.19, 19.121], [7.504, 9.197, 19.956], [3.756, 7.882, 20.603], [4.662, 1.937, 20.616], [1.088, 0.468, 23.255], [8.926, 2.219, 24.356], [10.22, 3.973, 24.725], [10.174, 2.225, 22.77], [9.053, 7.574, 16.856], [7.78, 7.468, 24.78], [1.089, 7.468, 23.252], [8.925, 9.218, 24.355], [2.529, 7.467, 24.779], [10.173, 9.227, 22.769], [10.173, 5.727, 22.769], [5.475, 9.153, 20.609], [0.979, 7.719, 21.151], [8.959, 0.579, 20.673], [1.946, 5.236, 15.597], [2.202, 5.717, 22.966], [2.264, 9.337, 20.454], [6.339, 7.468, 23.254], [3.69, 0.114, 21.005], [6.338, 0.468, 23.254], [6.184, 4.312, 21.171], [7.452, 5.717, 22.968], [10.22, 7.473, 24.725], [6.138, 7.208, 21.138], [3.674, 2.217, 24.356], [4.924, 2.224, 22.772], [4.97, 3.972, 24.727], [4.97, 0.47, 24.727], [4.923, 5.727, 22.771], [6.101, 6.147, 17.822], [6.05, 5.156, 16.677], [2.369, 6.63, 14.142], [4.924, 5.935, 18.804], [3.533, 3.956, 12.552], [2.316, 8.114, 13.699], [10.333, 7.249, 17.715], [0.615, 4.093, 14.491], [8.105, 0.04, 14.978], [6.594, 8.446, 14.657], [1.011, 8.134, 12.739], [7.395, 1.81, 13.274], [6.204, 7.611, 17.374], [4.966, 10.121, 18.849], [10.15, 5.976, 18.587], [8.158, 1.491, 14.668], [3.704, 0.291, 18.157], [0.032, 8.443, 18.689], [8.396, 5.034, 15.882], [7.393, 5.81, 18.615], [3.724, 6.192, 11.077], [4.012, 0.597, 16.743], [9.693, 1.817, 14.371], [4.455, 3.678, 13.826], [5.267, 2.685, 16.722]]}, "structure_after_r2SCAN": {"cell_angstrom": [10.5, 10.5, 30.0], "elements": "O Si O Si O O O Si Si Si Si O O O O O O O Si O O O O O O O O Si Si O O O Si Si Si Si O O O O O Si O Si Si O O Si O O O Si Si Si O O Si O O O O O O O O O O Si Si O O Si O O O Hf Hf O O O O Hf Hf O O Hf O O O Hf Hf O Hf O O O O O O Hf Hf Hf O Hf Hf O O O O O O O O O Hf Hf Hf O O O O Hf Hf O O O Hf O O Hf O Hf Hf O Hf O O O O Hf O O O O P O O O O P P O O O O O O O O P P O Sr O O O O P Sr", "tags": "0001110010001000011100110010001011000011000011100001111111001111101111101221112211222212211111211122221112111111111222212222221111212121221222221111111111111111111111111", "positions_angstrom": [[5.39, 8.342, 5.851], [2.246, 3.444, 5.934], [2.34, 6.485, 7.919], [0.878, 8.905, 11.326], [9.038, 4.826, 10.619], [7.774, 8.162, 12.101], [1.194, 2.421, 5.217], [0.856, 8.887, 6.433], [8.025, 3.745, 9.866], [4.861, 2.137, 6.549], [2.404, 6.354, 6.29], [0.125, 1.775, 7.542], [9.978, 0.98, 10.141], [1.341, 10.381, 5.996], [5.27, 7.155, 8.166], [6.27, 3.005, 6.561], [5.158, 4.375, 8.409], [3.137, 3.869, 9.985], [0.804, 1.325, 10.949], [5.7, 6.699, 12.324], [3.773, 2.955, 5.642], [7.704, 4.504, 8.445], [7.813, 2.031, 15.355], [4.358, 2.123, 14.026], [3.962, 6.274, 5.921], [1.108, 8.76, 8.03], [1.978, 8.238, 10.28], [6.443, 4.4, 7.414], [5.823, 9.786, 6.464], [7.312, 9.922, 5.875], [7.738, 10.315, 10.448], [1.628, 7.661, 5.695], [6.836, 7.45, 13.264], [7.25, 3.109, 12.67], [0.986, 2.712, 8.522], [5.941, 8.342, 9.022], [6.418, 5.698, 6.422], [5.719, 9.681, 8.093], [1.346, 10.447, 11.546], [9.878, 8.768, 10.69], [4.353, 1.982, 8.1], [0.433, 1.247, 6.039], [5.031, 0.62, 5.991], [8.786, 10.09, 6.428], [8.237, 8.77, 10.731], [5.028, 8.408, 10.369], [3.461, 8.181, 12.544], [1.553, 7.498, 8.932], [9.752, 8.802, 6.165], [9.444, 0.815, 5.576], [1.853, 4.984, 5.599], [2.888, 4.868, 11.344], [0.067, 5.165, 10.183], [4.483, 7.413, 11.554], [0.537, 2.527, 11.999], [5.995, 3.884, 13.391], [10.2, 2.939, 13.365], [6.986, 3.438, 11.08], [0.121, 3.906, 9.169], [8.699, 10.322, 8.044], [7.484, 8.022, 9.438], [3.874, 4.514, 14.746], [7.734, 6.613, 14.297], [0.283, 6.525, 9.35], [1.724, 1.84, 9.669], [2.088, 3.343, 7.533], [1.267, 5.045, 11.271], [8.588, 0.716, 9.419], [3.996, 3.383, 8.81], [8.095, 2.237, 9.19], [8.732, 3.705, 13.105], [5.295, 6.881, 6.564], [0.898, 6.454, 16.353], [7.565, -0.309, 24.245], [7.237, 8.441, 22.432], [3.999, 5.052, 20.145], [7.168, 0.044, 18.812], [8.798, 6.388, 20.392], [10.006, -0.304, 24.194], [4.708, 8.447, 22.236], [3.151, 0.961, 18.392], [2.007, 2.874, 18.682], [0.875, 3.191, 22.721], [2.314, 3.19, 24.247], [4.755, 6.695, 24.194], [8.711, 4.941, 23.821], [8.317, 1.59, 18.459], [7.565, 3.191, 24.249], [1.988, 1.441, 22.433], [9.643, 1.698, 19.886], [7.273, 8.261, 15.843], [3.533, 2.983, 20.051], [7.372, 4.937, 20.11], [5.955, -0.241, 20.64], [2.315, -0.31, 24.247], [2.358, 8.382, 14.856], [2.32, 9.134, 17.908], [0.637, -0.711, 20.543], [7.237, 1.442, 22.434], [3.46, 4.94, 23.822], [3.46, 8.439, 23.82], [6.125, 3.192, 22.722], [2.126, 3.697, 16.809], [0.048, 5.064, 20.082], [9.237, 8.387, 20.223], [1.987, 8.441, 22.432], [2.041, 4.903, 19.323], [7.076, 9.834, 16.897], [8.913, 3.694, 20.038], [0.77, 3.148, 20.582], [0.483, 1.728, 18.47], [5.687, 1.412, 18.683], [7.3, 8.449, 19.38], [3.519, 7.109, 20.016], [4.4, 1.127, 20.121], [0.874, -0.309, 22.721], [8.711, 1.441, 23.822], [10.006, 3.196, 24.191], [9.96, 1.448, 22.237], [9.01, 7.19, 16.532], [7.566, 6.691, 24.246], [0.875, 6.691, 22.719], [8.71, 8.441, 23.821], [2.315, 6.689, 24.245], [9.959, 8.45, 22.235], [9.958, 4.95, 22.235], [5.185, 8.374, 20.072], [0.798, 6.914, 20.649], [8.706, -0.142, 20.238], [1.913, 4.942, 15.406], [1.987, 4.94, 22.432], [1.972, 8.523, 19.834], [6.124, 6.691, 22.721], [3.446, -0.718, 20.423], [6.124, -0.31, 22.72], [5.982, 3.601, 20.615], [7.238, 4.94, 22.435], [10.006, 6.696, 24.192], [5.9, 6.443, 20.597], [3.46, 1.44, 23.823], [4.71, 1.447, 22.238], [4.755, 3.195, 24.194], [4.756, -0.308, 24.193], [4.708, 4.95, 22.237], [5.933, 5.409, 17.293], [6.03, 4.307, 16.256], [2.27, 6.159, 13.53], [4.731, 5.23, 18.232], [3.653, 3.91, 12.376], [2.3, 7.71, 13.565], [10.247, 6.8, 17.353], [0.501, 3.912, 14.353], [8.282, -0.422, 14.514], [6.123, 8.537, 14.204], [0.975, 8.107, 12.704], [7.433, 1.504, 12.98], [6.009, 6.829, 16.692], [4.748, 9.374, 18.293], [9.999, 5.445, 18.056], [8.294, 1.043, 14.323], [3.49, -0.427, 17.614], [-0.006, 7.905, 18.405], [8.399, 4.673, 15.747], [7.237, 5.249, 18.126], [3.661, 6.178, 10.851], [3.826, -0.038, 16.228], [9.786, 1.465, 13.93], [4.45, 3.561, 13.726], [5.516, 1.694, 16.284]]}, "run_times": ["melt and quench of 2 cells with the learned potential PET-MAD, 64 runs (169 atoms): 3,320 to 8,867 s each on 4 vCPUs (AMD EPYC).", "r²SCAN relaxation, 127 runs (169 atoms): 142 to 1,340 s each on 16 vCPUs (AMD EPYC, Intel Xeon).", "HSE06 single point, 4 runs (169 atoms): 420 to 1,516 s each on 16 vCPUs (AMD EPYC, Intel Xeon)."]}